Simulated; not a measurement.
{"formula": "ZnCoCm2O6", "space_group": "R-3", "property": "band gap", "method": {"name": "HSE06, without phonons or spin–orbit coupling, but for the values that name the coupling", "program": "dft", "known_error": "We have no test on such magnets, and in our tests on four magnetic dioxides of actinides HSE06 missed the measured gap by 0.3 eV on average."}, "notes": ["Whether the gap is direct is judged in the zone of the magnetic cell, which is twice as large as the crystal's primitive cell and folds its bands.", "Excitations within a partly filled d shell can absorb light far below this gap.", "That is with the moments along c, and is only an estimate, since a magnet's band edges may be other states in the two methods.", "The remaining notes are on the crystal's structure and ground state.", "Nearly all the compounds of Cm from which the hull is built are copies of like elements' compounds, so a missing competing phase is likelier than usual.", "r²SCAN+U can choose the wrong magnetic order, or give one to a crystal that really has none."], "caution": "The crystal's structure or ground state is in some doubt; see the notes after the results.", "structure": {"cell": {"a": 5.507, "c": 12.837}, "sites": [["Zn", "3a", 0, 0, 0], ["Co", "3b", 0, 0, 0.5], ["Cm", "6c", 0, 0, 0.2536], ["O", "18f", 0.0193, 0.4315, 0.2491]], "relaxed_in": "r²SCAN+U (U = 2.3 eV on Co)", "starting_structure": "a guess, made by putting other elements into another crystal's structure, with its cell estimated from like compounds, by learned potentials and a fit to DFT's volumes"}, "values": {"band_gap_eV": 2.67, "gap_type": "direct", "least_direct_gap_eV": 2.67, "band_gap_with_spin_orbit_eV": 2.14, "sizes_of_the_largest_moments_within_atomic_spheres_μB": {"Cm": 6.42, "Co": 1.07}}, "ground_state": {"method": "r²SCAN+U", "program": "dft", "energy_above_hull_meV_per_atom": 78, "band_gap_eV": 1.48, "band_gap_with_spin_orbit_eV": 0.95, "magnetic_order": "antiferromagnetic"}, "notes_on_the_results": {"notes": ["The gap with spin–orbit coupling is HSE06's, less the 0.53 eV that the coupling takes from the gap in r²SCAN+U on this structure.", "The remaining notes are on the crystal's structure and ground state.", "One compound that might be among its lowest competing phases, Co₃Cm₄O₁₀ (structure by analogy, space group P2_1/c, with 68 atoms in its primitive cell), went uncalculated, so the energy above the hull may be too low."]}, "run_times": {"this_property": ["HSE06 single point with band energies, with its SCF unconverged, 2 runs (20 atoms, 32 k-points, bands at 1 k-point, spin-polarised): 86 s to 3.4 min each on 16 vCPUs (Intel Xeon).", "PBEsol+U single point, 9 runs (20 atoms, 16 k-points, spin-polarised): 18 s to 4.4 min each on 4 vCPUs (Intel Xeon), summing to 22 min.", "PBEsol+U search for the lowest filling of the orbitals (20 atoms, 16 k-points, spin-polarised, light settings): 2.2 min on 4 vCPUs (Intel Xeon).", "HSE06 single point with band energies (20 atoms, 32 k-points, bands at 1 k-point, spin-polarised): 3.3 min on 16 vCPUs (Intel Xeon).", "Together these used 3.8 vCPU-hours."]}}